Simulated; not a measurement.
{"property": "hyperfine couplings of a paramagnetic defect, as ESR and ENDOR would see them", "host": "wurtzite GaN", "formula": "GaN", "defect": "Au on a site of Ga", "symbol": "Au_Ga", "charge": 1, "spin_S": "3/2", "method": "Every coupling is calculated by DFT, and not measured, in the plane-wave PAW program VASP 6.6.1 (a patched build), with the tensors as in Szász, Hornos, Marsman and Gali (Phys. Rev. B 88, 075202). Each is under its method's name: the screened hybrid HSE06; DD-PBE0, an unscreened hybrid with a share of 1/ε∞ = 0.184 of exact exchange (with ε∞ from r²SCAN in our DFT code); the meta-GGA r²SCAN; or the GGA PBEsol. With less exact exchange a trapped carrier tends to spread further. The cell has 156 sites, on r²SCAN's lattice from our DFT code, with the Γ point alone, a cutoff of 405 eV and the PAW files Au, Ga_d_GW and N. The starting structure and the spin came from an earlier search over sites, shapes and spins, in r²SCAN and HSE06 in our DFT code. HSE06 relaxed it at that spin, aiming at forces under 0.05 eV/Å. Each method was then made self-consistent at that one structure and spin, from HSE06's orbitals. To show the one k-point's error, which is probably smaller in the hybrids, PBEsol was also run on a 2×2×2 Monkhorst–Pack mesh. The contact term includes VASP's perturbative term for the core's polarisation at Au and N, which VASP finds with a GGA's potential in every method. It leaves out the frozen core's polarisation at Ga. No quadrupole coupling is given for Au, as the field gradient there depends too much on the PAW file or on spin–orbit coupling. No zero-field splitting is given, since this method can't give one for spins on heavier atoms or on separate anions. The calculation is scalar-relativistic, with no spin–orbit coupling, and so has no g shift and no orbital term. It has no vibrations either. Nuclear spins, moments and abundances are from EasySpin's table, after Stone (IAEA INDC(NDS)-0658 and 0650).", "lab_check": "For transition-metal guests' own nuclei, the method missed its check against 28 measured couplings: HSE06's median error in a coupling's size was 39%, with 8 within 30%. DD-PBE0's was 39%, r²SCAN's 51% and PBEsol's 48%. Even the 16 d³ and d⁵ ions of V to Fe, which have little orbital moment, were all too small in size in HSE06, by 30 to 57%. The 5 d⁷ and d⁸ ions of Co, Ni and Cu, whose orbital term is left out, were all too large, by 15 to 216%. For nuclei other than transition-metal guests' own, the method passed its check against 73 measured couplings of 45 centres: HSE06's median error in a coupling's size was 7%, with 65 within 30%. DD-PBE0's was 7%, r²SCAN's 10% and PBEsol's 19%. HSE06's median error in 16 measured quadrupole couplings' sizes was 8%, and 58 of 71 centres had the point group of their source's model. Signs weren't checked, and many of the measured values were read from abstracts or from others' tables. Another 8 measured centres have no finished calculation.", "known_error": "In tests in HSE06 on a few centres, the largest coupling of the atom with the most spin changed by up to 7% in a cell twice as large (5 centres, in SiC, AlN, Si₃N₄ and HfO₂), by up to 3% with a higher cutoff and finer grids (9 centres), and by under 1% when relaxed further (10). In the first two of those tests, weaker couplings changed by up to 11% and 6%. All of those were at the Γ point. For five more centres in smaller cells of InGaZnO₄, In₂O₃ and ZnO, three of them at a mean-value point, the higher cutoff and finer grids changed none by over 4%. In narrower gaps the spin reaches further, and the errors are larger: for Se⁺ in Si, in PBEsol, 512 sites on a mesh changed the nearest Si's coupling by about 20%, and a weaker one by over a factor of two. Each PAW file was tested on a few small radicals or free ions, against all-electron X2C in PySCF in the same functional, with the coupling's operator by our own code. Each isotope below has VASP's error in a for the worst test with s-like spin, and for the worst with pure p or d spin, whose a comes from polarisation alone, where there was such a test. Those errors are percentages of the all-electron HSE06 value, and a positive one lies on the side away from zero. With p or d spin, much of r²SCAN's and PBEsol's difference from HSE06 in a is this error in the core's treatment, so b and the atoms' spins compare the functionals more fairly. The field gradients weren't tested in that way. Quadrupole couplings of B, Zn, Ga, Ge and In may be somewhat off. Searching 47 defects again, with three times the random moves, found a state that was over 0.1 eV lower at 5 of their 154 stable charges (3%), all in oxides.", "definitions": "Couplings are for H = S·A·I, with the state's whole spin S, and include the sign of the isotope's magnetic moment. The isotropic part a is the contact term. The axial part b is half of the dipolar principal value of largest size, so an axial tensor has a + 2b along its axis and a − b across it. At g = 2, 28.0 MHz splits a line by 1 mT. Vzz is the electric field gradient's principal value of largest size, and η is |Vxx − Vyy|/|Vzz|. In the methods other than HSE06, b and Vzz are from the principal values whose axes lie nearest to HSE06's. An atom's spin is the net spin, in electrons, of all the space that is nearer to it than to any other atom, so a vacancy's is shared among its neighbours. The parts by angular momentum are those within its PAW sphere, which misses much of a diffuse orbital and can take in some of a neighbour's. Places are in Å from the defect's middle. They and the axes are in the Cartesian frame of the primitive cell below. A small v is a vacancy.", "notes": ["Another state, with Sz = 1/2, was relaxed too, and in HSE06 lies 0.22 eV above this one. That one has opposed spins, and so is a mixture of spin states, whose own energies usually lie further apart.", "Spin lies in the d shell of Au. Except in high-spin d⁵ and octahedral d³, the missing orbital term can change its couplings by up to a factor of three, or even their sign."], "structure_in_HSE06": {"in_words": "One Au lies on a 4-fold site of Ga, with 4 N at 2.12 Å.", "atoms_as_element_x_y_z_spin": ["Au 0.00 0.00 0.00 0.80", "N 0.00 0.00 2.12 0.45", "N -1.73 -1.00 -0.71 0.46", "N 1.74 -1.00 -0.70 0.46", "N 0.00 2.00 -0.70 0.46"]}, "spin_on_all_atoms_by_element": {"HSE06": {"Au": 0.8, "Ga": 0.02, "N": 2.18}, "DD-PBE0": {"Au": 0.8, "Ga": 0.03, "N": 2.16}, "r²SCAN": {"Au": 0.79, "Ga": 0.02, "N": 2.19}, "PBEsol": {"Au": 0.77, "Ga": 0.09, "N": 2.14}, "PBEsol on the mesh": {"Au": 0.79, "Ga": 0.1, "N": 2.12}}, "isotopes": {"¹⁹⁷Au": {"I": "3/2", "γ/2π_MHz/T": 0.741, "Q_barn": 0.547, "natural_abundance_percent": 100.0, "tests_on_radicals": {"with pure d spin": {"all_electron_a_in_HSE06_MHz": -179, "VASP's_error_percent": {"HSE06": -9, "PBEsol": 14}}, "with s-like spin": {"all_electron_a_in_HSE06_MHz": 2786, "VASP's_error_percent": {"HSE06": 5, "r²SCAN": 8, "PBEsol": 12}}, "VASP's_error_in_b_in_HSE06_percent": 25}}, "¹⁴N": {"I": "1", "γ/2π_MHz/T": 3.078, "Q_barn": 0.02044, "natural_abundance_percent": 99.632, "tests_on_radicals": {"with s-like spin": {"all_electron_a_in_HSE06_MHz": 127, "VASP's_error_percent": {"HSE06": 2, "r²SCAN": 13, "PBEsol": 5}}, "with pure p spin": {"all_electron_a_in_HSE06_MHz": 26.2, "VASP's_error_percent": {"HSE06": 6, "r²SCAN": 67, "PBEsol": 22}}, "VASP's_error_in_b_in_HSE06_percent": 3}}, "⁶⁹Ga": {"I": "3/2", "γ/2π_MHz/T": 10.248, "Q_barn": 0.171, "natural_abundance_percent": 60.108, "tests_on_radicals": {"with s-like spin": {"all_electron_a_in_HSE06_MHz": 1783, "VASP's_error_percent": {"HSE06": -1, "r²SCAN": -3, "PBEsol": 0}}, "with pure p spin": {"all_electron_a_in_HSE06_MHz": -310, "VASP's_error_percent": {"HSE06": 22, "r²SCAN": 31, "PBEsol": 5}}, "VASP's_error_in_b_in_HSE06_percent": -2}}}, "about_the_shells": "No symmetry was imposed on the runs. The approximate point group has those of the crystal's operations that keep the nearby atoms within 0.07 Å (0.2 Å in a flexible network, if its bonds match), and the main spins and their couplings within 15%, in HSE06 or on a mesh if one was run. Spins and tensors are averaged over it, since the supercell and its k-point often have less symmetry than the defect. Where they split like nuclei by more than that, the group found is too low. A shell is the nuclei of one element that lie about as far from the defect's middle and whose principal values match within about 5% of the largest, by symmetry or by chance. Its values are their mean, and its place, neighbours and axis are those of one of them. Only the defect's own atoms, those with the most spin and the most strongly coupled are given, and none that lies nearly as close to the defect's image in the next cell. The values are for one frozen structure, whose spin can be gathered on fewer atoms than ESR finds. A real centre that hops or tunnels between like distortions shows their average, and one on another of the host's sites may differ.", "approximate_point_group": "C3v", "shells": [{"nucleus": "¹⁹⁷Au", "count": 1, "role": "the defect's own and the one with the most spin in HSE06", "place_Å": "0.00 0.00 0.00", "neighbours": "4 N at 2.12 Å", "spin_on_each_atom": {"HSE06": 0.798, "DD-PBE0": 0.802, "r²SCAN": 0.793, "PBEsol": 0.771, "PBEsol on the mesh": 0.786}, "spin_in_its_sphere_in_HSE06": {"s": -0.046, "p": 0.151, "d": 0.642}, "isotropic_a_MHz": {"HSE06": -142, "DD-PBE0": -125, "r²SCAN": -109, "PBEsol": -63.3, "PBEsol on the mesh": -65.3}, "core's_part_of_a_in_HSE06_MHz": -37.4, "axial_b_MHz": {"HSE06": 0.36, "DD-PBE0": 0.39, "r²SCAN": 0.43, "PBEsol": 0.49, "PBEsol on the mesh": 0.47}, "principal_values_in_HSE06_MHz": [-142, -142, -141]}, {"nucleus": "¹⁴N", "count": 4, "place_Å": "1.74 -1.00 -0.70", "from_the_nearest_atom_with_the_most_spin_Å": 2.12, "neighbours": "3 Ga at 1.95 to 1.96 Å and 1 Au at 2.12 Å", "spin_on_each_atom": {"HSE06": 0.459, "DD-PBE0": 0.445, "r²SCAN": 0.429, "PBEsol": 0.386, "PBEsol on the mesh": 0.394}, "spin_in_its_sphere_in_HSE06": {"s": 0.015, "p": 0.315}, "isotropic_a_MHz": {"HSE06": 8.47, "DD-PBE0": 7.75, "r²SCAN": 12.5, "PBEsol": 6.22, "PBEsol on the mesh": 6.42}, "core's_part_of_a_in_HSE06_MHz": -7.92, "axial_b_MHz": {"HSE06": 6.08, "DD-PBE0": 5.78, "r²SCAN": 5.38, "PBEsol": 4.3, "PBEsol on the mesh": 4.53}, "principal_values_in_HSE06_MHz": [20.6, 2.55, 2.23], "axis_of_b_in_HSE06": "0.82 -0.47 -0.32", "quadrupole_coupling_eQVzz/h_MHz": {"HSE06": 2.97, "DD-PBE0": 2.79, "r²SCAN": 2.49, "PBEsol": 1.98, "PBEsol on the mesh": 2.12}, "η_in_HSE06": 0.01}, {"nucleus": "⁶⁹Ga", "count": 6, "place_Å": "3.24 0.02 0.01", "from_the_nearest_atom_with_the_most_spin_Å": 3.24, "neighbours": "4 N at 1.93 to 1.95 Å", "spin_on_each_atom": {"HSE06": 0.002, "DD-PBE0": 0.003, "r²SCAN": 0.002, "PBEsol": 0.007, "PBEsol on the mesh": 0.007}, "spin_in_its_sphere_in_HSE06": {"s": -0.003, "p": -0.004, "d": 0.008}, "isotropic_a_MHz": {"HSE06": -18.9, "DD-PBE0": -17.5, "r²SCAN": -20.0, "PBEsol": -12.5, "PBEsol on the mesh": -11.2}, "axial_b_MHz": {"HSE06": -0.65, "DD-PBE0": -0.73, "r²SCAN": -0.72, "PBEsol": -1.01, "PBEsol on the mesh": -1.01}, "principal_values_in_HSE06_MHz": [-20.2, -18.9, -17.6], "quadrupole_coupling_eQVzz/h_MHz": {"HSE06": 10.3, "DD-PBE0": 10.1, "r²SCAN": 9.45, "PBEsol": 8.95, "PBEsol on the mesh": 9.17}, "η_in_HSE06": 0.45}, {"nucleus": "⁶⁹Ga", "count": 3, "place_Å": "1.64 -0.94 2.62", "from_the_nearest_atom_with_the_most_spin_Å": 3.23, "neighbours": "4 N at 1.94 to 1.96 Å", "spin_on_each_atom": {"HSE06": 0.002, "DD-PBE0": 0.003, "r²SCAN": 0.002, "PBEsol": 0.006, "PBEsol on the mesh": 0.006}, "spin_in_its_sphere_in_HSE06": {"s": -0.003, "p": -0.002, "d": 0.006}, "isotropic_a_MHz": {"HSE06": -17.0, "DD-PBE0": -15.8, "r²SCAN": -17.5, "PBEsol": -11.7, "PBEsol on the mesh": -11.0}, "axial_b_MHz": {"HSE06": 0.84, "DD-PBE0": 0.94, "r²SCAN": 0.88, "PBEsol": 1.18, "PBEsol on the mesh": 1.24}, "principal_values_in_HSE06_MHz": [-18.3, -17.3, -15.3], "axis_of_b_in_HSE06": "0.84 -0.49 0.23", "quadrupole_coupling_eQVzz/h_MHz": {"HSE06": 11.6, "DD-PBE0": 11.4, "r²SCAN": 10.8, "PBEsol": 10.3, "PBEsol on the mesh": 10.7}, "η_in_HSE06": 0.11}, {"nucleus": "⁶⁹Ga", "count": 3, "place_Å": "1.61 -0.93 -2.66", "from_the_nearest_atom_with_the_most_spin_Å": 3.25, "neighbours": "4 N at 1.93 to 1.96 Å", "spin_on_each_atom": {"HSE06": 0.002, "DD-PBE0": 0.003, "r²SCAN": 0.002, "PBEsol": 0.006, "PBEsol on the mesh": 0.006}, "spin_in_its_sphere_in_HSE06": {"s": -0.003, "p": -0.003, "d": 0.007}, "isotropic_a_MHz": {"HSE06": -16.9, "DD-PBE0": -15.7, "r²SCAN": -17.9, "PBEsol": -11.6, "PBEsol on the mesh": -11.1}, "axial_b_MHz": {"HSE06": 0.85, "DD-PBE0": 0.92, "r²SCAN": 0.86, "PBEsol": 1.11, "PBEsol on the mesh": 1.11}, "principal_values_in_HSE06_MHz": [-18.1, -17.5, -15.2], "axis_of_b_in_HSE06": "0.34 -0.20 0.92", "quadrupole_coupling_eQVzz/h_MHz": {"HSE06": 13.2, "DD-PBE0": 12.9, "r²SCAN": 12.2, "PBEsol": 11.4, "PBEsol on the mesh": 11.7}, "η_in_HSE06": 0.39}, {"nucleus": "⁶⁹Ga", "count": 3, "place_Å": "-4.78 -2.76 -0.01", "from_the_nearest_atom_with_the_most_spin_Å": 5.52, "neighbours": "4 N at 1.94 to 1.95 Å", "spin_on_each_atom": {"HSE06": -0.001, "DD-PBE0": -0.001, "r²SCAN": -0.001, "PBEsol": -0.001, "PBEsol on the mesh": 0.0}, "spin_in_its_sphere_in_HSE06": {"p": -0.001}, "isotropic_a_MHz": {"HSE06": -2.36, "DD-PBE0": -2.44, "r²SCAN": -3.28, "PBEsol": -3.1, "PBEsol on the mesh": -2.85}, "axial_b_MHz": {"HSE06": 0.14, "DD-PBE0": 0.14, "r²SCAN": 0.16, "PBEsol": 0.17, "PBEsol on the mesh": 0.16}, "principal_values_in_HSE06_MHz": [-2.52, -2.47, -2.09], "axis_of_b_in_HSE06": "0.86 0.50 -0.06", "quadrupole_coupling_eQVzz/h_MHz": {"HSE06": 2.08, "DD-PBE0": 2.03, "r²SCAN": 2.0, "PBEsol": 1.81, "PBEsol on the mesh": 1.93}, "η_in_HSE06": 0.78}, {"nucleus": "¹⁴N", "count": 6, "place_Å": "4.80 -0.92 -0.65", "from_the_nearest_atom_with_the_most_spin_Å": 4.93, "neighbours": "4 Ga at 1.93 to 1.96 Å", "spin_on_each_atom": {"HSE06": 0.028, "DD-PBE0": 0.029, "r²SCAN": 0.032, "PBEsol": 0.035, "PBEsol on the mesh": 0.034}, "spin_in_its_sphere_in_HSE06": {"s": 0.001, "p": 0.02}, "isotropic_a_MHz": {"HSE06": 1.0, "DD-PBE0": 0.95, "r²SCAN": 1.29, "PBEsol": 0.92, "PBEsol on the mesh": 1.11}, "core's_part_of_a_in_HSE06_MHz": -0.5, "axial_b_MHz": {"HSE06": 0.54, "DD-PBE0": 0.56, "r²SCAN": 0.61, "PBEsol": 0.61, "PBEsol on the mesh": 0.59}, "principal_values_in_HSE06_MHz": [2.08, 0.46, 0.45], "axis_of_b_in_HSE06": "0.98 -0.18 -0.11", "quadrupole_coupling_eQVzz/h_MHz": {"HSE06": 0.14, "DD-PBE0": 0.14, "r²SCAN": 0.15, "PBEsol": 0.15, "PBEsol on the mesh": 0.14}, "η_in_HSE06": 0.44}, {"nucleus": "¹⁴N", "count": 3, "place_Å": "1.60 -0.92 4.56", "from_the_nearest_atom_with_the_most_spin_Å": 4.92, "neighbours": "4 Ga at 1.94 to 1.95 Å", "spin_on_each_atom": {"HSE06": 0.024, "DD-PBE0": 0.025, "r²SCAN": 0.028, "PBEsol": 0.03, "PBEsol on the mesh": 0.029}, "spin_in_its_sphere_in_HSE06": {"s": 0.001, "p": 0.018}, "isotropic_a_MHz": {"HSE06": 0.87, "DD-PBE0": 0.83, "r²SCAN": 1.13, "PBEsol": 0.82, "PBEsol on the mesh": 0.94}, "core's_part_of_a_in_HSE06_MHz": -0.43, "axial_b_MHz": {"HSE06": 0.47, "DD-PBE0": 0.49, "r²SCAN": 0.53, "PBEsol": 0.52, "PBEsol on the mesh": 0.51}, "principal_values_in_HSE06_MHz": [1.81, 0.41, 0.39], "axis_of_b_in_HSE06": "0.42 -0.24 0.88", "quadrupole_coupling_eQVzz/h_MHz": {"HSE06": 0.17, "DD-PBE0": 0.17, "r²SCAN": 0.17, "PBEsol": 0.16, "PBEsol on the mesh": 0.16}, "η_in_HSE06": 0.29}], "agreement_between_methods": {"about": "Each is against HSE06. The overlap is 1 − Σ|s − s′|/Σ(|s| + |s′|) over all atoms, and is 1 where their spins are the same. The counts and the mean are over the shells above that have a principal value of 5 MHz or more in HSE06, and the mean is of the changes' sizes, in the principal value whose axis lies nearest to that of HSE06's largest.", "DD-PBE0": {"overlap_of_the_atoms'_spins": 0.98, "shells_with_the_same_sign_of_a": "5 of 5", "same_strongest_shell": true, "mean_change_in_the_largest_principal_value_percent": 7}, "r²SCAN": {"overlap_of_the_atoms'_spins": 0.96, "shells_with_the_same_sign_of_a": "5 of 5", "same_strongest_shell": true, "mean_change_in_the_largest_principal_value_percent": 10}, "PBEsol": {"overlap_of_the_atoms'_spins": 0.89, "shells_with_the_same_sign_of_a": "5 of 5", "same_strongest_shell": true, "mean_change_in_the_largest_principal_value_percent": 33}}, "host_crystal": {"space_group": "P6_3mc", "primitive_cell_Å": ["3.1839 0.0000 0.0000", "-1.5920 2.7574 0.0000", "0.0000 0.0000 5.1846"], "supercell_matrix": [[3, -1, 1], [-2, -3, 2], [1, -2, -2]], "nearest_image_Å": 12.6}, "run_times": ["a rough start in PBEsol or PBEsol+U, an HSE06 relaxation, and the couplings in HSE06 and then in the three other methods, and in PBEsol on a mesh, in VASP (156 atoms): 7,207 s on 32 vCPUs (AMD EPYC).", "a rough start in PBEsol or PBEsol+U and an HSE06 relaxation of the other state, in VASP (156 atoms): 15,120 s on 32 vCPUs (AMD EPYC)."]}